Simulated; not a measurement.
{"formula": "TlMgVCl6", "space_group": "C2/c", "property": "band gap", "method": {"name": "HSE06, without phonons or spin–orbit coupling, but for the values that name the coupling", "program": "dft", "known_error": "In our tests on 44 magnetic insulators of 3d metals, HSE06 missed the measured gap, mostly an edge of absorption, by 0.7 eV on average, and was usually too wide."}, "notes": ["The least direct gap is taken within one spin.", "Excitations within a partly filled d shell can absorb light far below this gap.", "That is with the moments along c, and is only an estimate, since a magnet's band edges may be other states in the two methods.", "Coordinates of k are in the reciprocal axes of the conventional cell.", "The remaining notes are on the crystal's structure and ground state.", "r²SCAN+U+rVV10 can choose the wrong magnetic order, or give one to a crystal that really has none.", "With a U, an order of the d orbitals can distort a crystal far more than it really does."], "caution": "The crystal's structure or ground state is in some doubt; see the notes after the results.", "structure": {"cell": {"a": 6.36, "b": 10.989, "c": 13.83, "beta": 90.59}, "sites": [["Tl", "4a", 0, 0, 0], ["Mg", "4e", 0, 0.3331, 0.25], ["V", "4e", 0, 0.668, 0.25], ["Cl", "8f", 0.1233, 0.4946, 0.8519], ["Cl", "8f", 0.1786, 0.1896, 0.8509], ["Cl", "8f", 0.1938, 0.182, 0.3501]], "relaxed_in": "r²SCAN+U+rVV10 (U = 1 eV on V)", "starting_structure": "a calculated one from the Alexandria database"}, "values": {"band_gap_eV": 2.63, "gap_type": "indirect", "valence_top_at": "Γ", "conduction_bottom_at": "zone-boundary point k = (0, 1, 0)", "least_direct_gap_eV": 2.72, "least_direct_gap_at": "zone-boundary point k = (0, 1, 0)", "band_gap_with_spin_orbit_eV": 2.62, "sizes_of_the_largest_moments_within_atomic_spheres_μB": {"V": 1.75}}, "ground_state": {"method": "r²SCAN+U+rVV10", "program": "dft", "energy_above_hull_meV_per_atom": 27, "band_gap_eV": 1.36, "band_gap_with_spin_orbit_eV": 1.35, "magnetic_order": "ferromagnetic", "kind_of_order_is_decided_in_this_method": false}, "notes_on_the_results": {"notes": ["Both edges belong to the majority spin.", "The gap with spin–orbit coupling is HSE06's, less the 0.01 eV that the coupling takes from the gap in r²SCAN+U+rVV10 on this structure.", "The remaining notes are on the crystal's structure and ground state.", "The crystal's relaxation began in space group P-31c with 18 atoms in the primitive cell, and didn't keep that symmetry.", "The magnetic order is undecided, since the lowest states are too close to rank with confidence.", "The gap depends on the order: in r²SCAN+U+rVV10 and on the same k-points, another state, with opposed spins and no net moment, has a gap that is 0.16 eV wider."]}, "run_times": {"this_property": ["HSE06 single point with band energies (18 atoms, 24 k-points, bands at 2 k-points, spin-polarised): 73 s on 32 vCPUs (Intel Xeon)."]}}